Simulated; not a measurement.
{"formula": "Bi2B8O15", "space_group": "P2_1", "property": "band gap under pressure", "method": {"name": "r²SCAN, from cells of slightly less and more volume with the shape and atoms relaxed, at 0 K", "program": "dft", "known_error": "In our tests of r²SCAN on nine mostly stiff crystals without moments, the gap's dE/d ln V was on average 1.0 eV from the measured one and its dE/dP 7 meV per GPa, though a soft crystal's error per GPa can be many times that."}, "notes": ["The slopes leave out spin–orbit coupling, which can change them.", "The remaining notes are on the crystal's structure and ground state.", "With spin–orbit coupling a gap in r²SCAN is usually too narrow, so it needn't be nearer the real one than the gap without."], "caution": "The crystal's structure or ground state is in some doubt; see the notes after the results.", "values": {"gap_slope_with_pressure_meV_per_GPa": null, "gap_slope_with_log_volume_eV": null, "least_direct_gap_slope_with_log_volume_eV": null, "hydrostatic_bulk_modulus_GPa": null}, "structure": {"cell": {"a": 4.324, "b": 22.235, "c": 6.489, "beta": 105.02}, "sites": [["Bi", "2a", 0.112, 0, 0.3948], ["Bi", "2a", 0.3243, 0.1366, 0.165], ["B", "2a", 0.0442, 0.3204, 0.2809], ["B", "2a", 0.0658, 0.2944, 0.9301], ["B", "2a", 0.072, 0.1385, 0.5827], ["B", "2a", 0.1153, 0.2513, 0.588], ["B", "2a", 0.1876, 0.8861, 0.0107], ["B", "2a", 0.216, 0.4979, 0.2349], ["B", "2a", 0.349, 0.6354, 0.2017], ["B", "2a", 0.3632, 0.9958, 0.9821], ["O", "2a", 0.0867, 0.3063, 0.4884], ["O", "2a", 0.0995, 0.096, 0.4169], ["O", "2a", 0.1048, 0.1987, 0.4852], ["O", "2a", 0.1109, 0.0021, 0.7825], ["O", "2a", 0.1124, 0.8441, 0.1482], ["O", "2a", 0.1177, 0.8723, 0.7951], ["O", "2a", 0.1543, 0.2522, 0.8064], ["O", "2a", 0.1601, 0.2838, 0.1468], ["O", "2a", 0.1728, 0.641, 0.9963], ["O", "2a", 0.2435, 0.6344, 0.3805], ["O", "2a", 0.3251, 0.1304, 0.7819], ["O", "2a", 0.3209, 0.4971, 0.0551], ["O", "2a", 0.3242, 0.9378, 0.0918], ["O", "2a", 0.3392, 0.0405, 0.1433], ["O", "2a", 0.3933, 0.4944, 0.4403]], "relaxed_in": "r²SCAN", "starting_structure": "a calculated one from the Materials Project"}, "ground_state": {"method": "r²SCAN", "program": "dft", "energy_above_hull_meV_per_atom": 10, "band_gap_eV": 5.06, "band_gap_with_spin_orbit_eV": 4.41, "magnetic_order": "none"}, "notes_on_the_results": {"notes": ["Under pressure the structure rearranges, with atoms moving by up to 0.20 Å, so the numbers that follow may be far off, and don't count as results. With 2% less and more volume (steps of 0.02 in ln V), and the shape and atoms relaxed, the pressure changes by +0.34 and −0.31 GPa, which is a bulk modulus of 16.2 GPa. Each 1% of volume changes a by 0.10%, b by 0.78% and c by 0.08%, and the angles too. The r²SCAN gap changes by +27 meV when squeezed and by −47 meV when stretched. Those make no single slope, as the bottom of the conduction bands moves to another k-point when squeezed. The squeezed side alone gives a dE/d ln V of −1.36 eV and the stretched side −2.36, and neither counts as a result. The least direct gap changes by −3 meV when squeezed and by +2 meV when stretched, so its dE/d ln V is 0.12 eV and its dE/dP is −7.4 meV per GPa.", "The remaining notes are on the crystal's structure and ground state.", "The ground state's band edges weren't searched for again with spin–orbit coupling, so its gap with that may be too wide.", "Without spin–orbit coupling, a wide gap in r²SCAN of an oxide of Bi is typically within about 10% of the measured edge of absorption."]}, "run_times": {"this_property": ["r²SCAN relaxation in a fixed cell, 7 runs (50 atoms, 70 k-points): from 2.2 min (7 steps) to 3.5 min (8 steps) on 16 vCPUs (AMD EPYC), summing to 20 min.", "r²SCAN single point with band energies, 3 runs (50 atoms): from 32 s (20 k-points, bands at 50 k-points) to 46 s (21 k-points, bands at 49 k-points) on 16 vCPUs (AMD EPYC), summing to 1.9 min.", "Together these used 5.9 vCPU-hours."]}}